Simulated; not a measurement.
{"formula": "K2VBr4Cl2", "space_group": "C2/m", "property": "magnetic ordering temperature, exchange couplings and magnons", "method": {"name": "r²SCAN+U+rVV10 (U = 1 eV on V) fit to collinear orders' energies, with a classical Monte Carlo", "program": "The DFT code and UppASD 6.0.2", "known_error": "On oxides and fluorides with a U it was mostly too low, and came within a quarter of the measured ordering temperature for 7 of 9 in our first test but only 1 of 11 in a second, where it gave 0.1 to 2 times the measured one, and it was far too high for a ferromagnetic iodide."}, "notes": ["These values belong to the calculated collinear order, which may well not be the real one, and another order would have others.", "The couplings are from the energies of collinear orders, with the relaxed crystal held. 16 runs were made, in cells of up to 36 atoms. The k-meshes have 24 to 48 points.", "The Curie–Weiss temperature is much rougher than an ordering temperature, and can have the wrong sign where couplings compete.", "A coupling's neighbours are the number of such pairs that an atom of its first site has, on average.", "With the same couplings, quantum spins S would have mean-field and Curie–Weiss temperatures (S + 1)/S times as large as these classical ones.", "With a U the couplings and magnons may still be too strong. Classical spins order too low, which can hide that in the temperature.", "The remaining notes are on the crystal's structure and ground state.", "In our tests on five chlorides and bromides, the gap in r²SCAN with a U was up to 1.5 eV too narrow.", "r²SCAN+U+rVV10 can choose the wrong magnetic order, or give one to a crystal that really has none.", "A U can give moments to a compound with one d electron that really has none, as it does the metal SrVO₃, and VO₂, whose ions really pair."], "caution": "Some of these results are doubtful; see the notes after them.", "structure": {"cell": {"a": 11.828, "b": 7.376, "c": 7.457, "beta": 129.54}, "sites": [["K", "4i", 0.249, 0, 0.7729], ["V", "2a", 0, 0, 0], ["Br", "8j", 0.0245, 0.2405, 0.2621], ["Cl", "4i", 0.2448, 0, 0.2089]], "relaxed_in": "r²SCAN+U+rVV10 (U = 1 eV on V)", "starting_structure": "a calculated one, made by putting other elements into a structure from the Materials Project or the Crystallography Open Database and relaxing it with the learned potential PET-OMat"}, "values": {"neel_temperature_K": 1.7, "mean_field_temperature_K": 3.9, "curie_weiss_temperature_K": -3.7, "model_keeps_the_order": true, "magnon_bandwidth_meV": 2.1, "fastest_magnon_speed_km_per_s": 1.7, "mean_spins_with_what_they_induce_μB": {"V": 1.0}, "chief_couplings": [{"pair": "V–V", "distance_Å": 6.93, "neighbours": 4, "spins": "half opposed", "J_meV": 0.01}, {"pair": "V–V", "distance_Å": 7.38, "neighbours": 2, "spins": "opposed", "J_meV": -0.3}, {"pair": "V–V", "distance_Å": 7.46, "neighbours": 2, "spins": "opposed", "J_meV": -0.21}]}, "ground_state": {"method": "r²SCAN+U+rVV10", "program": "dft", "energy_above_hull_meV_per_atom": 7, "magnetic_order": "antiferromagnetic", "kind_of_order_is_decided_in_this_method": false}, "notes_on_the_results": {"notes": ["They are fitted to E = −Σ J e·e over pairs of unit vectors, so a positive J favours parallel spins. There are 5 couplings, out to 9.1 Å, which take in those of longer bonds. Of the couplings, 2 are too small to tell from none, and taken as none. The fit misses the energies by 0.01 meV per spin, where those energies span 1.0 meV per spin.", "All of one atom's couplings add up to: V +1.01 meV. In such a sum each counts as positive where it favours this order. In the model, parallel spins lie 0.98 meV per spin above this order, with the structure held.", "In the model this order is stable against every small turn, so no spiral, canting or other order lies lower.", "In one direction its order has next to no stiffness, since its layers or chains are hardly coupled or since couplings cancel, and a lone layer or chain of such spins never quite orders. So the Monte Carlo's figure is only an estimate: the temperature at which the order spreads across the finite sample that was simulated, or across one of its layers. Whether and where the real crystal orders would depend on its anisotropy and on quantum fluctuations, which are left out.", "The magnons are from linear spin-wave theory without anisotropy. The long waves' speed in the slowest direction couldn't be settled.", "The remaining notes are on the crystal's structure and ground state.", "The magnetic order is undecided, since the lowest states are too close to rank with confidence."]}, "run_times": {"this_property": ["r²SCAN+U+rVV10 single point, 16 runs (spin-polarised): from 14 s (18 atoms, 42 k-points) to 47 s (36 atoms, 24 k-points) on 16 vCPUs, summing to 7.5 min.", "UppASD, classical Heisenberg Monte Carlo temperature scan with the model's ground state and spin waves (2 spins and 8 couplings per cell, supercells of some thousands of spins): 27 s on 16 vCPUs (AMD EPYC).", "Together these used 2.1 vCPU-hours."]}}